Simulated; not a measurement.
{"formula": "Sr2MnPt3Sn4", "space_group": "P-4m2", "property": "electric field gradients and quadrupole couplings", "method": {"name": "r²SCAN", "program": "dft", "known_error": "These runs use the DFT code's usual PAW data, as the ground state did."}, "notes": ["The gradients are for atoms at rest. Vzz is the tensor's principal value of largest size. A coupling is the size of eQVzz/h, for the isotope's tabulated quadrupole moment Q (Stone, IAEA, INDC(NDS)-0833, 2021). A site's number counts its element's sites in the structure's order.", "Spin–orbit coupling is left out, which can move the gradients at and beside Pt and Sn. In our tests it moved some heavy elements' by next to nothing, and Bi's in Bi₂Se₃ by over half.", "The gradients are those of the magnetic state, whose order, uneven filling of the orbitals or slight distortion can give a site a gradient or an asymmetry that the structure's symmetry forbids. Where it makes a site's atoms differ, the largest is given. An NQR line leaves out the hyperfine field of that order, which would split it.", "The remaining notes are on the crystal's structure and ground state.", "r²SCAN can give a metal moments that are too large, or that the real one lacks, and can choose the wrong order."], "caution": "Some of these results are doubtful; see the notes after them.", "values": {"sites": {"Sr": {"Vzz_1e21_V_per_m2": 2.07, "asymmetry": 0.15, "isotope": "87Sr", "quadrupole_coupling_size_MHz": 15.2, "highest_NQR_line_MHz": 2.53}, "Mn": {"Vzz_1e21_V_per_m2": 0.28, "asymmetry": 0.0, "isotope": "55Mn", "quadrupole_coupling_size_MHz": 2.23, "highest_NQR_line_MHz": 0.668}, "Pt1": {"Vzz_1e21_V_per_m2": 3.18, "asymmetry": 0.0, "Vzz_axis": "along c"}, "Pt2": {"Vzz_1e21_V_per_m2": -5.07, "asymmetry": 0.29, "Vzz_axis": "along c (towards a neighbouring Sn)"}, "Sn1": {"Vzz_1e21_V_per_m2": -8.47, "asymmetry": 0.0}, "Sn2": {"Vzz_1e21_V_per_m2": -10.8, "asymmetry": 0.0}, "Sn3": {"Vzz_1e21_V_per_m2": -7.59, "asymmetry": 0.31}}}, "structure": {"cell": {"a": 4.591, "c": 11.092}, "sites": [["Sr", "2g", 0, 0.5, 0.2479], ["Mn", "1a", 0, 0, 0], ["Pt", "1b", 0.5, 0.5, 0], ["Pt", "2g", 0, 0.5, 0.6259], ["Sn", "1c", 0.5, 0.5, 0.5], ["Sn", "1d", 0, 0, 0.5], ["Sn", "2g", 0, 0.5, 0.8673]], "relaxed_in": "r²SCAN", "starting_structure": "a calculated one from the Alexandria database"}, "ground_state": {"method": "r²SCAN", "program": "dft", "energy_above_hull_meV_per_atom": 53, "magnetic_order": "ferromagnetic", "kind_of_order_is_decided_in_this_method": false}, "notes_on_the_results": {"notes": ["By Löwdin's projections in the DFT code, Pt1's d orbitals hold 9.12 electrons, and dxy + dx²−y² − (dxz + dyz)/2 − dz² is −0.02, with z along the axis of Vzz; Pt2's d orbitals hold 9.09 electrons, and dxy + dx²−y² − (dxz + dyz)/2 − dz² is −0.06, with z along the axis of Vzz. These counts move charge from anions to cations, so they compare only between sites with like neighbours, and to about 0.03 electron. A positive imbalance makes Vzz more positive, but uneven p orbitals, which aren't counted, often outweigh it.", "The gradient at Pt1 and Pt2 is what is left of large parts that cancel.", "At Sr, Mn, Sn1, Sn2 and Sn3, a coarser mesh of k-points may change the gradient by up to a quarter, or by 0.04 × 10²¹ V/m² where it is small.", "We haven't compared a gradient at Pt1 and Pt2 with measurement, so the known error doesn't cover it.", "The remaining notes are on the crystal's structure and ground state.", "The magnetic order is undecided, since the lowest states are too close to rank with confidence."]}, "run_times": {"this_property": ["r²SCAN single point with electric field gradients (10 atoms, 1,620 k-points, spin-polarised): 2.5 min on 16 vCPUs (Intel Xeon).", "r²SCAN single point with electric field gradients on a coarser k-mesh as a check (10 atoms, 784 k-points, spin-polarised): 1.9 min on 4 vCPUs (Intel Xeon).", "r²SCAN single point (10 atoms, 512 k-points, spin-polarised): 62 s on 16 vCPUs (AMD EPYC).", "Together these used 64 vCPU-minutes."]}}